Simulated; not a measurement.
{"film": "amorphous HfAl₂O₅", "gas": "NH₃", "bond": "Hf–O", "reaction": "Hf–O + NH₃ → Hf–NH₂ + H–O", "method": "Plane-wave PAW DFT in VASP 6.6.1, at Γ, in fixed periodic cells with one molecule and no spin. The learned potential PET-MAD, with D3(BJ), proposed paths from each bond's roomiest sides, chose the bonds that DFT repeats, and chose the optimiser's steps. r²SCAN+rVV10 converged every minimum and saddle on its own forces at 400 eV, and relaxed down both sides of each saddle. Vibrations, and the energies that an outcome or a doubt quotes, are also at those settings. The other energies are single points at those structures, at 600 eV and with harder PAW datasets for most non-metals, in r²SCAN+rVV10, r²SCAN, rev-vdW-DF2 and PBE0-D3(BJ), of which the last three may prefer other structures. The top and the products were also tried as a triplet and with opposed spins, in r²SCAN+rVV10.", "cells": "The film is modelled by 6 periodic cells, with no surface, which were chosen from 8 for a low energy and a wide gap. First the learned potential PET-MAD-S 1.6 quenched them from the melt at a median of about 70 K/ps, with springs to keep hot anions from pairing. r²SCAN, in an earlier build of our DFT code, then aged each by keeping whichever of over 100 local disturbances lowered it, and r²SCAN+rVV10 relaxed it to zero stress. This record uses 3 of them, with their atoms relaxed again in VASP.", "atoms_in_a_cell": {"Al": 28, "Hf": 14, "O": 70}, "check_against_measurements": "These reactions missed our check against the literature, which is thin, and covers only H₂O and H₂ at Si–O, Ge–O, Si–Si and Si–N. With zero-point energies, r²SCAN+rVV10's lowest energies of reaction were 0.5 to 1.6 eV under four measured enthalpies, in silica, a sodium silicate and amorphous silicon, with one sign right. That mean error of 1.1 eV, or 530% of their size, misses both our first mark of 35% and the looser 0.3 eV that replaced it. Looking afterwards, we found each measured value between our lowest and typical ones, so these quickly made cells' most strained bonds are probably weaker than those that such measurements see. Only two of three measured orders were right, as H₂ came out harder to free from silicon than from its nitride. Two barriers met their mark of 25% on average, which says little: H₂'s release from silicon was 36% too high, and SiO₂'s typical barrier for H₂O matched a value that a model only extrapolates from the growth of cracks.", "known_errors": "In 14 such reactions of small molecules, all four functionals put the top too low against CCSD(T), by 0.16 to 0.23 eV on average (12 to 18%). So their agreement doesn't bound the error, and a rate may be 10³ to 10⁴ times too high at 25 °C, though tunnelling would raise the true one. Their energies of reaction were 0.03 to 0.05 eV off (4 to 8%). At 26 bonds in films, none of them a sulphide or selenide, our second DFT code agreed in r²SCAN+rVV10 to about 0.01 eV (1 to 2%). So did a 2×2×2 mesh, but for In₂O₃ and silicon's Si–Si, where it was 0.05 to 0.08 eV higher (3 to 13%). The search can miss the molecule's lowest pose near a bond, which leaves a barrier too low. The rest is by the learned potential. In a cell twice as wide, tops moved by 0.05 eV on average (3%) and products by 0.08 eV (13%), mostly down. The choice of random bonds leaves a typical value unsure by about 0.2 eV (11% of a top, and 27% of an energy of reaction), and a lowest value depends on these cells' few most strained bonds. The search is less sure in a film with a metal. In three of six such cases, twice the effort found a top or products 0.3 to 0.4 eV lower (about half the lowest values' mean size). It moved medians by up to 0.4 eV (45% of their mean size) for H₂O, and by up to 1.9 eV (160%) for HBr in Al₂O₃, so a large molecule's typical values in a dense film mean little.", "definitions": "The molecule H–Y splits across one of the film's bonds M–X, to give M–Y and X–H. Here M is Hf, X is O, and Y is the molecule's N. At a metal, Y usually ends among several cations, of which M is only one and needn't be the nearest, so a film's different bonds can give much the same products. Energies over the free gas include the strain of making room in a cell of fixed volume, which a surface would spare, and which can outweigh the bonds' own energies in a dense film or for a large molecule. The molecule reacts alone, inside the film. A second molecule, a surface, a charge or a radical can lower the barrier greatly. Other reactions, as where H goes to an atom that isn't bonded to M, weren't searched, and may be easier or end lower. These products too may lie lower once they have moved further apart. The top is the path's highest saddle, and the barrier counts from the lowest minimum found before it, which is usually the intact molecule near the bond or bound to M. Its way through the film to that minimum isn't included, and may be the slower step. The potential also proposed other forms of the molecule and of the products near the path's two ends, and the ways between those and the path weren't followed. The energy of reaction is that of the products' lowest form found. Where the film relaxed lower once the gas was taken away, energies count from that. Rates are for one bond, by harmonic transition-state theory, with no tunnelling or back reaction. Only the molecule, M, X and X's own H vibrate, none more softly than 60 cm⁻¹. A prefactor goes with the barrier as given, and so holds the zero-point term. The rate at 1 bar is the rate once there times the chance that a molecule is there, in equilibrium with an ideal gas, and free energies have each gas at 1 bar. The film needn't last at these temperatures.", "search": "The cells have 273 such bonds. The potential searched 24 at random, and 24 more whose tops or products were their cell's lowest in a quicker look at the rest. At the random ones it found a saddle at 18 and products that didn't last at 6. Those counts aren't DFT's.", "summary_eV": {"the lowest top over the free gas": {"r²SCAN+rVV10": -0.13, "r²SCAN": 0.24, "rev-vdW-DF2": 0.03, "PBE0-D3(BJ)": -0.06, "note": "Of the 6 bonds studied, the molecule splits at another bond first at 1. The path's own end is only 0.17 eV under its top, so the way on to the products' lowest form may pass higher."}, "the barrier at the bond with the lowest top": {"r²SCAN+rVV10": 0.47, "r²SCAN": 0.47, "rev-vdW-DF2": 0.48, "PBE0-D3(BJ)": 0.48, "note": "Of the 6 bonds studied, the molecule splits at another bond first at 1. The path's own end is only 0.17 eV under its top, so the way on to the products' lowest form may pass higher."}, "the lowest energy of reaction": {"r²SCAN+rVV10": -0.54, "r²SCAN": -0.2, "rev-vdW-DF2": -0.24, "PBE0-D3(BJ)": -0.58}, "a typical top over the free gas": {"r²SCAN+rVV10": 2.41, "r²SCAN": 2.74, "rev-vdW-DF2": 2.64, "PBE0-D3(BJ)": 2.28, "note": "It's over 2 bonds. Of the 3 typical bonds studied, the molecule splits at another bond first at 1. M and X stay bonded at 2 of them."}, "a typical barrier": {"note": "None is given at a metal, where it would mostly measure dragging a bound molecule from another cation to a crowded bond."}, "a typical energy of reaction": {"r²SCAN+rVV10": 1.74, "r²SCAN": 2.08, "rev-vdW-DF2": 1.97, "PBE0-D3(BJ)": 1.64, "note": "It's over 3 bonds. M and X stay bonded at 3 of them."}}, "methods_agree_on": {"the sign of the lowest energy of reaction": true, "the sign of a typical energy of reaction": true, "the order of the bonds' tops": true, "the order of their energies of reaction": false}, "bonds": [{"cell": 1, "atoms_M_and_X": [39, 75], "chosen_for": "being typical", "outcome": "The path has one saddle. The barrier counts from another minimum of the molecule's, which lies 1.36 eV under the path's start. M and X stay bonded in the products.", "over_the_free_gas_and_the_bare_film_eV": {"before the top": {"r²SCAN+rVV10": 0.65, "r²SCAN": 1.0, "rev-vdW-DF2": 0.85, "PBE0-D3(BJ)": 0.6}, "top": {"r²SCAN+rVV10": 2.4, "r²SCAN": 2.73, "rev-vdW-DF2": 2.63, "PBE0-D3(BJ)": 2.28}, "products": {"r²SCAN+rVV10": 1.56, "r²SCAN": 1.9, "rev-vdW-DF2": 1.74, "PBE0-D3(BJ)": 1.44}}, "barrier_eV": {"r²SCAN+rVV10": 1.76, "r²SCAN": 1.73, "rev-vdW-DF2": 1.79, "PBE0-D3(BJ)": 1.67}, "r²SCAN+rVV10": {"zero-point_energies_to_add_eV": {"before the top": 0.19, "top": 0.03, "products": 0.12}, "top's_imaginary_wavenumber_with_the_rest_of_the_film_held_per_cm": 877, "bare_film": {"M's_neighbours_Å": "O 1.93, O 2.00, O 2.11, O 2.12, O 2.28, O 2.43, O 2.58", "X's_neighbours_Å": "Al 1.77, Hf 2.00, Hf 2.23", "angles_at_X_from_M_degrees": [103, 121], "distances_Å": {"M–X": 2.0}, "Bader_charges": {"M": 2.61, "X": -1.42}, "gap_at_Γ_eV": {"r²SCAN+rVV10": 4.63, "PBE0-D3(BJ)": 6.57}}, "before the top": {"distances_Å": {"M–X": 2.0, "M–Y": 2.19, "Y–H": 1.01, "X–H": 4.28}, "Bader_charges": {"M": 2.6, "X": -1.42, "Y": -1.3, "H": 0.45}, "Y's_neighbours_Å": "H 1.01, H 1.01, H 1.02, Hf 2.19", "gap_at_Γ_eV": {"r²SCAN+rVV10": 4.48, "PBE0-D3(BJ)": 6.41}}, "top": {"distances_Å": {"M–X": 2.12, "M–Y": 2.41, "Y–H": 1.3, "X–H": 1.21}, "Bader_charges": {"M": 2.6, "X": -1.42, "Y": -1.46, "H": 0.57}, "other_bonds_changed": {"made": {"Al–N(Y)": 1}}, "gap_at_Γ_eV": {"r²SCAN+rVV10": 4.26, "PBE0-D3(BJ)": 6.14}}, "products": {"distances_Å": {"M–X": 2.15, "M–Y": 2.15, "Y–H": 2.84, "X–H": 1.01}, "Bader_charges": {"M": 2.61, "X": -1.43, "Y": -1.51, "H": 0.64}, "Y's_neighbours_Å": "H 1.02, H 1.02, Al 1.99, Hf 2.15", "other_bonds_changed": {"made": {"Al–N(Y)": 1}}, "gap_at_Γ_eV": {"r²SCAN+rVV10": 4.11, "PBE0-D3(BJ)": 5.99}}, "atoms_about_M_at_the_top_Å": "Hf(M) 0.00 0.00 0.00; O 1.03 -1.21 -1.12; H(H) 1.67 -0.16 1.24; O -1.51 1.44 0.37; O(X) 1.62 1.01 0.92; O -0.28 0.05 2.19; O 0.35 1.68 -1.48; O -2.03 -0.99 0.65; O -1.39 -0.37 -1.87; H 0.59 -2.01 1.07; N(Y) 1.38 -1.42 1.36; H 2.18 -1.86 0.90; Hf 0.48 1.92 2.77; Al 3.12 1.52 0.08; O -0.03 3.34 1.32; Al 1.11 -1.36 3.30; O 2.40 3.16 -0.39; O 1.70 0.44 3.60; O -0.54 -2.37 3.23; O 4.22 0.05 0.10; O 2.62 -2.51 3.25; O 4.25 2.07 1.40; Al 2.52 -4.07 2.19", "rates": {"25 °C": {"log10_prefactor_per_s": 15.2, "log10_rate_once_there_per_s": -14.5, "log10_rate_at_1_bar_per_s": -36.5, "its_range_over_the_methods": [-42.0, -34.3], "free_energy_of_reaction_eV": 2.15}, "400 °C": {"log10_prefactor_per_s": 13.9, "log10_rate_once_there_per_s": 0.8, "log10_rate_at_1_bar_per_s": -13.9, "its_range_over_the_methods": [-16.4, -13.0], "free_energy_of_reaction_eV": 2.81}, "900 °C": {"log10_prefactor_per_s": 13.5, "log10_rate_once_there_per_s": 6.0, "log10_rate_at_1_bar_per_s": -6.1, "its_range_over_the_methods": [-7.5, -5.5], "free_energy_of_reaction_eV": 3.66}}}}, {"cell": 1, "atoms_M_and_X": [41, 85], "chosen_for": "being typical", "outcome": "By DFT, the molecule splits at another bond first, so only these products are given, as DFT relaxed them from the potential's. M and X stay bonded in the products.", "over_the_free_gas_and_the_bare_film_eV": {"products": {"r²SCAN+rVV10": 1.82, "r²SCAN": 2.15, "rev-vdW-DF2": 2.14, "PBE0-D3(BJ)": 1.7}}, "r²SCAN+rVV10": {"zero-point_energies_to_add_eV": {"products": 0.11}, "bare_film": {"M's_neighbours_Å": "O 2.03, O 2.07, O 2.10, O 2.10, O 2.14, O 2.31, O 2.53", "X's_neighbours_Å": "Al 1.73, Hf 2.02, Hf 2.07", "angles_at_X_from_M_degrees": [109, 114], "distances_Å": {"M–X": 2.07}, "Bader_charges": {"M": 2.65, "X": -1.41}, "gap_at_Γ_eV": {"r²SCAN+rVV10": 4.63, "PBE0-D3(BJ)": 6.57}}, "products": {"distances_Å": {"M–X": 2.47, "M–Y": 2.15, "Y–H": 1.63, "X–H": 1.01}, "Bader_charges": {"M": 2.59, "X": -1.45, "Y": -1.5, "H": 0.66}, "Y's_neighbours_Å": "H 1.03, H 1.03, Hf 2.15, Hf 2.26", "other_bonds_changed": {"made": {"Hf–N(Y)": 1, "Hf–O": 2}, "parted": {"Hf(M)–O": 1}}, "gap_at_Γ_eV": {"r²SCAN+rVV10": 4.25, "PBE0-D3(BJ)": 6.22}}, "atoms_about_M_in_the_products_Å": "Hf(M) 0.00 0.00 0.00; O 1.77 -0.50 -0.73; O 0.23 1.70 1.04; O -0.62 0.28 -1.89; N(Y) -0.97 -1.92 -0.07; O 1.00 -0.74 1.76; H(H) -2.16 -0.82 -0.27; O(X) -2.45 0.14 -0.24; H -0.68 -2.21 0.87; H -0.28 -2.37 -0.69; O -1.59 0.09 2.11; Al -2.97 0.91 1.25; Hf -2.46 1.34 -1.97; O 0.85 -3.40 -1.23; O -2.41 2.55 1.44; O -2.00 -2.81 1.89; O -2.31 -2.99 -2.14; Hf -2.58 -3.50 0.00; O -3.90 2.13 -0.69; O -3.55 -0.15 -2.79; O -0.93 -4.74 0.48; O -4.68 0.62 1.48; O -4.29 -2.67 0.37", "rates": {"25 °C": {"free_energy_of_reaction_eV": 2.41}, "400 °C": {"free_energy_of_reaction_eV": 3.08}, "900 °C": {"free_energy_of_reaction_eV": 3.95}}}}, {"cell": 2, "atoms_M_and_X": [33, 48], "chosen_for": "low products", "outcome": "The path has one saddle. The barrier counts from another minimum of the molecule's, which lies 0.36 eV under the path's start. The molecule rests on another atom than M, and the barrier includes its move from there, where it may split more easily. The products' lowest form is 2.09 eV under the path's own end. M and X are still bonded at the path's end, so any barrier to their parting isn't included.", "over_the_free_gas_and_the_bare_film_eV": {"before the top": {"r²SCAN+rVV10": 0.84, "r²SCAN": 1.18, "rev-vdW-DF2": 1.06, "PBE0-D3(BJ)": 0.77}, "top": {"r²SCAN+rVV10": 1.86, "r²SCAN": 2.19, "rev-vdW-DF2": 2.1, "PBE0-D3(BJ)": 1.85}, "products": {"r²SCAN+rVV10": -0.54, "r²SCAN": -0.2, "rev-vdW-DF2": -0.24, "PBE0-D3(BJ)": -0.58}}, "barrier_eV": {"r²SCAN+rVV10": 1.02, "r²SCAN": 1.01, "rev-vdW-DF2": 1.03, "PBE0-D3(BJ)": 1.07}, "r²SCAN+rVV10": {"zero-point_energies_to_add_eV": {"before the top": 0.17, "top": 0.03, "products": 0.13}, "top's_imaginary_wavenumber_with_the_rest_of_the_film_held_per_cm": 290, "bare_film": {"M's_neighbours_Å": "O 1.95, O 1.96, O 2.07, O 2.11, O 2.18, O 2.47", "X's_neighbours_Å": "Hf 1.94, Hf 1.96", "angles_at_X_from_M_degrees": [139], "distances_Å": {"M–X": 1.96}, "Bader_charges": {"M": 2.63, "X": -1.24}, "gap_at_Γ_eV": {"r²SCAN+rVV10": 4.72, "PBE0-D3(BJ)": 6.58}}, "before the top": {"distances_Å": {"M–X": 1.96, "M–Y": 3.5, "Y–H": 1.02, "X–H": 1.84}, "Bader_charges": {"M": 2.62, "X": -1.25, "Y": -1.31, "H": 0.43}, "Y's_neighbours_Å": "H 1.02, H 1.02, H 1.04, Hf 2.23", "other_bonds_changed": {"made": {"Hf–N(Y)": 1, "Hf–O": 1}}, "gap_at_Γ_eV": {"r²SCAN+rVV10": 4.21, "PBE0-D3(BJ)": 6.05}}, "top": {"distances_Å": {"M–X": 2.12, "M–Y": 2.59, "Y–H": 1.13, "X–H": 1.29}, "Bader_charges": {"M": 2.61, "X": -1.41, "Y": -1.52, "H": 0.54}, "other_bonds_changed": {"made": {"Al–O(X)": 1, "Hf–N(Y)": 1}}, "gap_at_Γ_eV": {"r²SCAN+rVV10": 4.27, "PBE0-D3(BJ)": 6.14}}, "products": {"distances_Å": {"M–X": 3.94, "M–Y": 2.18, "Y–H": 3.73, "X–H": 0.98}, "Bader_charges": {"M": 2.63, "X": -1.5, "Y": -1.46, "H": 0.64}, "Y's_neighbours_Å": "H 1.03, H 1.04, Hf 2.18, Hf 2.20", "other_bonds_changed": {"made": {"Al–O(X)": 2, "Hf–N(Y)": 1}, "parted": {"Al–O": 1}}, "gap_at_Γ_eV": {"r²SCAN+rVV10": 4.82, "PBE0-D3(BJ)": 6.68}}, "atoms_about_M_at_the_top_Å": "Hf(M) 0.00 0.00 0.00; O 1.21 -1.44 0.08; O 1.01 0.94 1.51; O -0.79 -0.35 -1.92; O(X) -1.11 -1.34 1.21; H(H) -1.75 -0.22 1.19; O -0.58 2.10 -0.88; O 1.81 1.28 -1.05; N(Y) -2.41 0.60 0.74; H -2.62 0.76 -0.26; Al 2.28 1.79 0.63; H -2.85 1.25 1.38; O -0.46 0.05 3.52; Al -1.19 -1.54 3.07; O -2.63 -2.34 -1.00; O -2.81 1.52 -1.84; Hf -3.62 -1.34 0.65; O 0.48 -2.39 3.23; Hf -2.46 3.18 -0.61; O -3.08 -1.64 2.60; O -4.50 -0.05 -0.98; O -4.24 2.31 0.48", "rates": {"25 °C": {"log10_prefactor_per_s": 15.1, "log10_rate_once_there_per_s": -2.2, "log10_rate_at_1_bar_per_s": -27.2, "its_range_over_the_methods": [-32.9, -27.1], "free_energy_of_reaction_eV": 0.07}, "400 °C": {"log10_prefactor_per_s": 13.9, "log10_rate_once_there_per_s": 6.3, "log10_rate_at_1_bar_per_s": -9.8, "its_range_over_the_methods": [-12.3, -9.7], "free_energy_of_reaction_eV": 0.74}, "900 °C": {"log10_prefactor_per_s": 13.6, "log10_rate_once_there_per_s": 9.2, "log10_rate_at_1_bar_per_s": -3.7, "its_range_over_the_methods": [-5.1, -3.6], "free_energy_of_reaction_eV": 1.6}}}}, {"cell": 2, "atoms_M_and_X": [33, 59], "chosen_for": "a low top", "outcome": "The path has one saddle. With the final settings and zero-point energies next to no barrier is left, so it has no rate. M and X stay bonded in the products.", "over_the_free_gas_and_the_bare_film_eV": {"before the top": {"r²SCAN+rVV10": 0.74, "r²SCAN": 1.08, "rev-vdW-DF2": 0.93, "PBE0-D3(BJ)": 0.76}, "top": {"r²SCAN+rVV10": 0.77, "r²SCAN": 1.12, "rev-vdW-DF2": 0.97, "PBE0-D3(BJ)": 0.81}, "products": {"r²SCAN+rVV10": 0.17, "r²SCAN": 0.52, "rev-vdW-DF2": 0.43, "PBE0-D3(BJ)": 0.17}}, "barrier_eV": {"r²SCAN+rVV10": 0.03, "r²SCAN": 0.04, "rev-vdW-DF2": 0.04, "PBE0-D3(BJ)": 0.05}, "r²SCAN+rVV10": {"zero-point_energies_to_add_eV": {"before the top": 0.14, "top": 0.04, "products": 0.14}, "top's_imaginary_wavenumber_with_the_rest_of_the_film_held_per_cm": 333, "bare_film": {"M's_neighbours_Å": "O 1.95, O 1.96, O 2.07, O 2.11, O 2.18, O 2.47", "X's_neighbours_Å": "Al 1.73, Hf 1.95", "angles_at_X_from_M_degrees": [161], "distances_Å": {"M–X": 1.95}, "Bader_charges": {"M": 2.63, "X": -1.45}, "gap_at_Γ_eV": {"r²SCAN+rVV10": 4.72, "PBE0-D3(BJ)": 6.58}}, "before the top": {"distances_Å": {"M–X": 2.09, "M–Y": 2.63, "Y–H": 1.07, "X–H": 1.54}, "Bader_charges": {"M": 2.59, "X": -1.42, "Y": -1.56, "H": 0.54}, "Y's_neighbours_Å": "H 1.03, H 1.03, H 1.07, Al 1.88, Hf 2.63", "other_bonds_changed": {"made": {"Al–N(Y)": 1, "Al–O(X)": 1, "Hf–O": 1, "Hf–O(X)": 1}, "parted": {"Al–O(X)": 1}}, "gap_at_Γ_eV": {"r²SCAN+rVV10": 4.49, "PBE0-D3(BJ)": 6.35}}, "top": {"distances_Å": {"M–X": 2.14, "M–Y": 2.52, "Y–H": 1.18, "X–H": 1.32}, "Bader_charges": {"M": 2.6, "X": -1.42, "Y": -1.58, "H": 0.56}, "other_bonds_changed": {"made": {"Al–N(Y)": 1, "Al–O(X)": 1, "Hf–O": 1, "Hf–O(X)": 1}, "parted": {"Al–O(X)": 1}}, "gap_at_Γ_eV": {"r²SCAN+rVV10": 4.53, "PBE0-D3(BJ)": 6.39}}, "products": {"distances_Å": {"M–X": 2.23, "M–Y": 2.27, "Y–H": 2.2, "X–H": 0.97}, "Bader_charges": {"M": 2.63, "X": -1.37, "Y": -1.6, "H": 0.61}, "Y's_neighbours_Å": "H 1.02, H 1.03, Al 1.85, Hf 2.27", "other_bonds_changed": {"made": {"Al–N(Y)": 1, "Al–O(X)": 1, "Hf–O": 1, "Hf–O(X)": 1}, "parted": {"Al–O(X)": 1}}, "gap_at_Γ_eV": {"r²SCAN+rVV10": 4.62, "PBE0-D3(BJ)": 6.47}}, "atoms_about_M_at_the_top_Å": "Hf(M) 0.00 0.00 0.00; O -1.87 0.47 0.43; O -0.15 1.78 -0.99; O 1.39 0.52 1.42; O -0.32 -0.74 -1.90; O(X) -0.74 -1.68 1.09; H(H) 0.45 -2.04 0.65; N(Y) 1.57 -1.95 0.27; H 1.82 -1.67 -0.69; O 2.20 0.91 -1.15; H 2.15 -1.41 0.91; Hf -2.93 -1.26 0.59; O -0.05 -0.35 3.45; O -2.23 -2.65 -0.97; Al -0.84 -1.90 3.01; O -2.65 -1.98 2.51; O 3.47 -0.91 2.32; O 4.13 -0.88 -0.74; O 0.78 -2.83 3.14; Al 2.24 -3.70 0.27; O 2.43 -3.76 -1.44; O 1.23 -4.83 1.13; O 3.79 -3.62 1.07", "rates": {"25 °C": {"free_energy_of_reaction_eV": 0.79}, "400 °C": {"free_energy_of_reaction_eV": 1.45}, "900 °C": {"free_energy_of_reaction_eV": 2.3}}}, "doubts": ["Some of these results are doubtful; see the notes after them."], "notes_on_the_results": {"doubts": ["With the gas taken from the path's start, the film relaxes to a form 1.28 eV over its first, so energies over the bare film may be too high by as much, and the barrier off by as much."]}}, {"cell": 2, "atoms_M_and_X": [39, 72], "chosen_for": "being typical", "outcome": "The path has one saddle. The barrier counts from another minimum of the molecule's, which lies 0.09 eV under the path's start. That minimum was found close by in another search, which may not be among these runs. The molecule rests on another atom than M, and the barrier includes its move from there, where it may split more easily. M and X stay bonded in the products.", "over_the_free_gas_and_the_bare_film_eV": {"before the top": {"r²SCAN+rVV10": 0.25, "r²SCAN": 0.57, "rev-vdW-DF2": 0.57, "PBE0-D3(BJ)": 0.17}, "top": {"r²SCAN+rVV10": 2.42, "r²SCAN": 2.74, "rev-vdW-DF2": 2.65, "PBE0-D3(BJ)": 2.29}, "products": {"r²SCAN+rVV10": 1.85, "r²SCAN": 2.19, "rev-vdW-DF2": 2.03, "PBE0-D3(BJ)": 1.76}}, "barrier_eV": {"r²SCAN+rVV10": 2.17, "r²SCAN": 2.17, "rev-vdW-DF2": 2.08, "PBE0-D3(BJ)": 2.12}, "r²SCAN+rVV10": {"zero-point_energies_to_add_eV": {"before the top": 0.18, "top": 0.11, "products": 0.13}, "top's_imaginary_wavenumber_with_the_rest_of_the_film_held_per_cm": 106, "bare_film": {"M's_neighbours_Å": "O 1.94, O 2.09, O 2.12, O 2.16, O 2.17, O 2.25", "X's_neighbours_Å": "Al 1.82, Al 1.83, Hf 2.12", "angles_at_X_from_M_degrees": [117, 132], "distances_Å": {"M–X": 2.12}, "Bader_charges": {"M": 2.68, "X": -1.57}, "gap_at_Γ_eV": {"r²SCAN+rVV10": 4.72, "PBE0-D3(BJ)": 6.58}}, "before the top": {"distances_Å": {"M–X": 2.12, "M–Y": 3.2, "Y–H": 1.02, "X–H": 2.57}, "Bader_charges": {"M": 2.67, "X": -1.58, "Y": -1.4, "H": 0.43}, "Y's_neighbours_Å": "H 1.02, H 1.03, H 1.04, Al 2.00", "other_bonds_changed": {"made": {"Al–O": 3, "Al–N(Y)": 1}, "parted": {"Al–O": 3}}, "gap_at_Γ_eV": {"r²SCAN+rVV10": 4.79, "PBE0-D3(BJ)": 6.67}}, "top": {"distances_Å": {"M–X": 2.13, "M–Y": 2.58, "Y–H": 1.75, "X–H": 0.98}, "Bader_charges": {"M": 2.66, "X": -1.41, "Y": -1.56, "H": 0.62}, "other_bonds_changed": {"made": {"Al–O": 2, "Al–N(Y)": 1, "Hf–O": 1}, "parted": {"Al–O(X)": 1, "Al–O": 1}}, "gap_at_Γ_eV": {"r²SCAN+rVV10": 4.58, "PBE0-D3(BJ)": 6.35}}, "products": {"distances_Å": {"M–X": 2.17, "M–Y": 2.36, "Y–H": 3.34, "X–H": 0.97}, "Bader_charges": {"M": 2.65, "X": -1.42, "Y": -1.51, "H": 0.65}, "Y's_neighbours_Å": "H 1.02, H 1.03, Al 1.94, Hf 2.36", "other_bonds_changed": {"made": {"Al–O": 2, "Al–N(Y)": 1}, "parted": {"Al–O(X)": 1, "Al–O": 1, "Hf–O": 1}}, "gap_at_Γ_eV": {"r²SCAN+rVV10": 4.64, "PBE0-D3(BJ)": 6.51}}, "atoms_about_M_at_the_top_Å": "Hf(M) 0.00 0.00 0.00; O 1.50 1.24 -0.01; O(X) 0.09 -0.09 2.13; O -1.72 1.03 0.82; O 0.88 -1.20 -1.61; O -0.98 1.14 -1.65; O -1.86 -1.05 -0.74; H(H) 0.99 -0.47 2.04; N(Y) 1.75 -1.63 0.98; H 2.16 -1.80 0.06; O -0.32 -2.79 0.29; Al 0.34 -2.87 -1.33; H 2.59 -1.34 1.48; Al -0.82 -1.20 3.12; O -2.34 -1.27 2.30; Al 0.85 -3.19 1.68; O 4.06 -0.45 -0.34; O -0.33 -2.88 3.00; O 1.54 -1.50 4.06; Al 2.70 -0.16 3.74; O 1.29 0.93 4.39; O 3.95 -1.19 2.77; O 2.34 -3.78 2.63; O 4.27 -3.21 0.68", "rates": {"25 °C": {"log10_prefactor_per_s": 13.9, "log10_rate_once_there_per_s": -22.7, "log10_rate_at_1_bar_per_s": -38.0, "its_range_over_the_methods": [-43.5, -35.9], "free_energy_of_reaction_eV": 2.45}, "400 °C": {"log10_prefactor_per_s": 13.4, "log10_rate_once_there_per_s": -2.8, "log10_rate_at_1_bar_per_s": -14.6, "its_range_over_the_methods": [-17.0, -13.6], "free_energy_of_reaction_eV": 3.1}, "900 °C": {"log10_prefactor_per_s": 13.4, "log10_rate_once_there_per_s": 4.1, "log10_rate_at_1_bar_per_s": -6.4, "its_range_over_the_methods": [-7.8, -5.9], "free_energy_of_reaction_eV": 3.93}}}}, {"cell": 2, "atoms_M_and_X": [41, 82], "chosen_for": "a low top", "outcome": "The path has one saddle. The products' lowest form is 0.14 eV under the path's own end. In the settled film from which these energies count, M and X have parted with no gas.", "over_the_free_gas_and_the_bare_film_eV": {"before the top": {"r²SCAN+rVV10": -0.6, "r²SCAN": -0.23, "rev-vdW-DF2": -0.45, "PBE0-D3(BJ)": -0.54}, "top": {"r²SCAN+rVV10": -0.13, "r²SCAN": 0.24, "rev-vdW-DF2": 0.03, "PBE0-D3(BJ)": -0.06}, "products": {"r²SCAN+rVV10": -0.46, "r²SCAN": -0.1, "rev-vdW-DF2": -0.26, "PBE0-D3(BJ)": -0.46}}, "barrier_eV": {"r²SCAN+rVV10": 0.47, "r²SCAN": 0.47, "rev-vdW-DF2": 0.48, "PBE0-D3(BJ)": 0.48}, "r²SCAN+rVV10": {"zero-point_energies_to_add_eV": {"before the top": 0.15, "top": 0.01, "products": 0.13}, "top's_imaginary_wavenumber_with_the_rest_of_the_film_held_per_cm": 650, "film_relaxed_lower_by_eV": 0.24, "bare_film": {"M's_neighbours_Å": "O 1.95, O 2.03, O 2.08, O 2.11, O 2.11, O 2.23", "X's_neighbours_Å": "Al 1.75, Hf 2.08, Hf 2.17", "angles_at_X_from_M_degrees": [64, 67, 134], "distances_Å": {"M–X": 3.89}, "Bader_charges": {"M": 2.59, "X": -1.45}, "gap_at_Γ_eV": {"r²SCAN+rVV10": 4.41, "PBE0-D3(BJ)": 6.34}}, "before the top": {"distances_Å": {"M–X": 3.84, "M–Y": 2.61, "Y–H": 1.02, "X–H": 2.28}, "Bader_charges": {"M": 2.6, "X": -1.46, "Y": -1.36, "H": 0.45}, "Y's_neighbours_Å": "H 1.02, H 1.02, H 1.04, Hf 2.49, Hf 2.61", "other_bonds_changed": {"made": {"Al–O(X)": 1, "Hf–O": 2, "Hf–N(Y)": 1, "Hf(M)–O": 1}, "parted": {"Al–O": 1, "Hf–O": 3}}, "gap_at_Γ_eV": {"r²SCAN+rVV10": 4.66, "PBE0-D3(BJ)": 6.55}}, "top": {"distances_Å": {"M–X": 3.83, "M–Y": 2.37, "Y–H": 1.28, "X–H": 1.21}, "Bader_charges": {"M": 2.62, "X": -1.45, "Y": -1.4, "H": 0.55}, "other_bonds_changed": {"made": {"Al–O(X)": 1, "Hf–O": 2, "Hf–N(Y)": 1, "Hf(M)–O": 1}, "parted": {"Al–O": 1, "Hf–O": 3}}, "gap_at_Γ_eV": {"r²SCAN+rVV10": 4.61, "PBE0-D3(BJ)": 6.5}}, "products": {"distances_Å": {"M–X": 4.03, "M–Y": 2.21, "Y–H": 3.45, "X–H": 0.99}, "Bader_charges": {"M": 2.62, "X": -1.43, "Y": -1.45, "H": 0.62}, "Y's_neighbours_Å": "H 1.02, H 1.02, Hf 2.21, Hf 2.28", "other_bonds_changed": {"made": {"Al–O(X)": 1, "Hf–O": 2, "Hf–N(Y)": 1, "Hf(M)–O": 1}, "parted": {"Al–O": 1, "Hf–O": 3}}, "gap_at_Γ_eV": {"r²SCAN+rVV10": 4.59, "PBE0-D3(BJ)": 6.4}}, "atoms_about_M_at_the_top_Å": "Hf(M) 0.00 0.00 0.00; O 1.71 0.18 1.01; O 0.50 -1.43 -1.43; O -1.50 0.69 1.35; O 0.12 2.19 -0.06; O 0.08 -1.46 1.67; O -1.76 -1.44 -0.20; N(Y) -1.23 0.88 -1.82; O 1.85 0.75 -1.57; H -1.65 1.68 -1.34; H -2.01 0.38 -2.24; H(H) -0.63 1.77 -2.52; Hf 0.63 0.10 -3.23; Hf 1.71 2.84 -1.29; O(X) 0.29 2.42 -2.96; O -1.16 -1.19 -3.50; O -3.87 -0.11 -0.98; O -0.54 0.78 -4.82; O 2.26 0.77 -4.30; O 0.51 4.61 -1.62; Al -0.08 4.12 -3.21; O 2.81 3.40 -3.04; O -1.75 4.53 -3.46", "rates": {"25 °C": {"log10_prefactor_per_s": 15.0, "log10_rate_once_there_per_s": 7.1, "log10_rate_at_1_bar_per_s": 6.6, "its_range_over_the_methods": [0.6, 6.6], "free_energy_of_reaction_eV": 0.14}, "400 °C": {"log10_prefactor_per_s": 13.9, "log10_rate_once_there_per_s": 10.3, "log10_rate_at_1_bar_per_s": 5.4, "its_range_over_the_methods": [2.7, 5.4], "free_energy_of_reaction_eV": 0.8}, "900 °C": {"log10_prefactor_per_s": 13.5, "log10_rate_once_there_per_s": 11.5, "log10_rate_at_1_bar_per_s": 5.2, "its_range_over_the_methods": [3.6, 5.2], "free_energy_of_reaction_eV": 1.63}}}, "doubts": ["Some of these results are doubtful; see the notes after them."], "notes_on_the_results": {"doubts": ["The path's own end is only 0.17 eV under its top, so the way on to the products' lowest form may pass higher."]}}], "run_times": ["r²SCAN+rVV10 relaxation of the film alone, in VASP, 3 runs (112 atoms): 220 to 332 s each on 16 vCPUs (AMD EPYC).", "a search for the reaction's paths with the learned potential PET-MAD and D3(BJ), 3 runs (116 atoms): 4,781 to 6,959 s each on 8 vCPUs (AMD EPYC, Intel Xeon).", "r²SCAN+rVV10 search for the saddle and its two sides, in VASP, with the learned potential PET-MAD choosing the steps, 6 runs (116 atoms): 1,043 to 4,330 s each on 16 vCPUs (AMD EPYC, Intel Xeon).", "r²SCAN+rVV10 relaxation of the products, in VASP, with the learned potential PET-MAD choosing the steps, 6 runs (116 atoms): 145 to 417 s each on 16 vCPUs (AMD EPYC).", "r²SCAN+rVV10 relaxation of the film once the gas is taken out, in VASP, with the learned potential PET-MAD choosing the steps, 6 runs (112 atoms): 314 to 729 s each on 16 vCPUs (AMD EPYC, Intel Xeon).", "single points in r²SCAN+rVV10, then rev-vdW-DF2, then r²SCAN, then PBE0-D3(BJ), in VASP, 20 runs (4 to 116 atoms): 165 to 2,706 s each on 16 vCPUs (AMD EPYC, Intel Xeon).", "r²SCAN+rVV10 vibrations of the reacting atoms, by finite differences, in VASP, 22 runs (112 to 116 atoms): 654 to 3,767 s each on 16 vCPUs (AMD EPYC, Intel Xeon).", "r²SCAN+rVV10 single points with no spin, opposed spins and as a triplet, in VASP, 11 runs (116 atoms): 560 to 2,613 s each on 16 vCPUs (AMD EPYC, Intel Xeon).", "r²SCAN+rVV10 relaxation and vibrations of the free gas, in VASP (4 atoms): 650 s on 16 vCPUs (Intel Xeon)."]}